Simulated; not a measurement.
{"material": "amorphous SiO₂/largely crystalline HfO₂ with an oxide layer of 75% Ba and 25% La", "family": "dipole layers between amorphous silica and largely crystalline hafnia", "design": {"dopant": "Ba", "codopant": "La", "share": 25}, "added_cations_1e14_per_cm2": {"Ba": 5.44, "La": 1.81}, "method": "Learned potentials made this structure. NEP89 quenched the two films, and PET-MAD relaxed them, and then, with every mass set to 25 u, melted the middle of the stack at 5000 K, held it at 3200 K for 4.5 ps, cooled it to 1400 K in 9 ps and then to 100 K, and relaxed it. r²SCAN at 500 eV (PAW, Γ point, dipole correction) then relaxed it for up to 12 steps, towards 0.12 eV/Å. Atoms tagged 0 stayed where the potentials put them, and those tagged 2 moved as one body. The undoped stacks' and crystalline oxides' values were calculated beforehand in the DFT code, with the same PAW files. A threshold shift is the vacuum step of a blank, which is the same stack with a layer of HfO₂, less this stack's.", "check_against_measurements": "This method missed its check: for six elements, differences between mean shifts were 0.32 V off, where 0.25 was allowed and predicting no change gives 0.44. That supports a large change's direction, and not its size. The other quantities are unchecked. No measured shift was compared for Ba.", "limits": "There is no silicon channel, gate metal or fixed charge, and the layer was put at the interface by hand. The potentials have no explicit long-range electrostatics. PET-MAD's energies favour large dipoles more than r²SCAN's do, so it probably exaggerates differences between layers. The slab's free faces can set its gap. The melt's height is fixed by an assumed volume for each oxide, which the added thickness mostly repeats.", "note": "This is one small glass. Its step scatters from glass to glass by 0.6 to 1.2 V, depending on the layer, so only the mean of many is a prediction. A state's shares are as the DFT code divides it among the atoms, and another division would give other shares.", "zero_of_the_shifts": "The blank only adds HfO₂ to HfO₂, which should shift nothing, yet its vacuum step lies 0.26 ± 0.05 V from that of the stack with no layer, for an unknown cause. So the zero of these shifts is unsure by about that much, and those from the blank were mostly more negative than the measured ones.", "threshold_shift_of_all_cells_V": {"mean": -1.266, "standard_error": 0.076, "cells": 128, "mean_from_the_stack_with_no_layer": -1.001}, "r2SCAN": {"vacuum_step_hafnia_less_silica_eV": 0.784, "slab_gap_eV": 3.331, "highest_filled_state_shares": {"O": 0.96, "Si": 0.0, "Hf": 0.04, "Ba": 0.0, "La": 0.0}, "lowest_empty_state_shares": {"O": 0.69, "Si": 0.2, "Hf": 0.0, "Ba": 0.08, "La": 0.02}, "threshold_shift_V": -2.355, "largest_force_left_eV_per_angstrom": 0.083, "dopants": {"Ba": {"effective_coordination_number": 5.57, "oxygen_bond_angstrom": 2.736, "share_of_its_oxygens_on_Si": 0.57, "share_of_its_oxygens_on_Hf": 0.5}, "La": {"effective_coordination_number": 4.83, "oxygen_bond_angstrom": 2.417, "share_of_its_oxygens_on_Si": 0.75, "share_of_its_oxygens_on_Hf": 0.25}}, "Si_O_Si_bridges": 42, "oxygens_on_one_Si": 12, "O_O_bonds": 0}, "structure_from_the_learned_potentials": {"cell_angstrom": [10.5, 10.5, 30.0], "elements": "O Si Si O O Si Si O O Si O O O O O O Si Si O O O O O Si O O O O O Si O O Si Si Si O O O O O Si O Si O O Si O Si O O O O O O Si Si Si O Si O Si O O O O O Si Si Si O O O O O O O Hf O O Hf Hf O Hf O Hf O O Hf O O O Hf O O Hf O Hf O O Hf O O O O Hf O O O Hf Hf O O O Hf O Hf O Hf O O O Hf O Hf O Hf O O O Hf O O Hf O O Hf O Hf O O O Hf O O O O Ba La O Ba Ba Ba O Ba La Ba O O O O O", "tags": "01110110100100100000110011110000010110001101001101000110001101001101100012212112121121211212222111121122221221122221211121122112121112212211212211111111111111111", "positions_angstrom": [[3.617, 1.126, 7.54], [0.237, 0.303, 11.722], [7.858, 0.318, 11.897], [9.354, 0.631, 12.537], [2.63, 7.328, 5.714], [7.154, 7.66, 12.03], [2.795, 1.906, 11.681], [6.095, 4.151, 5.951], [4.006, 9.106, 10.758], [1.507, 3.139, 6.336], [9.418, 0.23, 6.167], [1.662, 8.163, 9.99], [2.141, 4.634, 6.097], [0.182, 6.115, 6.159], [5.961, 2.827, 10.351], [10.441, 2.784, 6.004], [6.279, 2.517, 6.141], [1.749, 6.162, 6.49], [7.219, 9.412, 7.019], [8.988, 1.961, 8.09], [1.625, 5.334, 14.417], [7.929, 0.732, 10.319], [2.459, 2.173, 5.44], [8.832, 9.543, 7.12], [7.522, 6.846, 13.341], [2.125, 7.229, 12.437], [0.002, 6.626, 11.162], [9.39, 7.649, 19.063], [9.32, 8.074, 6.724], [2.61, 7.685, 8.809], [4.846, 8.746, 6.48], [6.202, 2.205, 7.74], [6.778, 5.261, 6.941], [1.039, 7.836, 11.417], [9.443, 6.507, 7.095], [0.001, 1.035, 10.26], [9.055, 4.655, 10.777], [1.699, 2.822, 7.931], [9.465, 6.393, 8.727], [7.808, 2.2, 5.689], [9.469, 6.364, 17.967], [5.642, 7.312, 11.477], [3.26, 8.761, 6.257], [0.266, 5.428, 18.384], [5.09, 1.649, 5.424], [9.194, 1.832, 6.466], [2.681, 1.828, 10.049], [2.296, 6.756, 14.09], [9.324, 9.931, 8.619], [8.041, 7.245, 10.727], [3.969, 6.852, 9.123], [2.619, 8.9, 7.735], [6.53, 4.688, 8.441], [1.682, 0.838, 12.244], [5.699, 2.415, 11.921], [3.077, 2.262, 8.567], [6.088, 8.315, 7.386], [6.265, 6.781, 6.896], [9.142, 6.179, 10.313], [2.474, 3.379, 12.174], [3.602, 1.123, 5.909], [4.324, 1.492, 12.071], [8.343, 5.433, 6.596], [1.749, 6.509, 8.097], [0.314, 9.197, 11.872], [1.96, 8.143, 14.813], [5.746, 3.326, 8.818], [9.174, 0.867, 9.304], [4.89, 7.944, 10.156], [5.972, 8.356, 9.019], [3.092, 10.142, 5.407], [4.138, 3.494, 8.667], [3.298, 0.501, 14.782], [0.196, 7.949, 22.57], [0.244, 9.7, 24.525], [8.95, 1.078, 19.144], [1.61, 9.699, 23.05], [8.044, 5.613, 18.13], [3.734, 9.12, 17.382], [6.859, 2.692, 23.068], [7.954, 9.506, 19.215], [5.448, 0.947, 22.58], [4.546, 0.079, 16.198], [4.296, 9.757, 20.253], [9.451, 4.443, 24.16], [6.745, 2.71, 20.959], [8.303, 9.696, 24.59], [7.368, 4.436, 19.661], [5.253, 4.654, 18.898], [7.97, 4.442, 22.782], [3.846, 3.835, 16.52], [6.859, 6.193, 23.068], [3.046, 9.697, 24.584], [8.305, 6.196, 24.59], [1.61, 2.698, 23.047], [6.764, 9.636, 20.985], [0.415, 8.126, 20.372], [2.476, 4.374, 19.487], [5.421, 9.28, 14.901], [6.862, 9.694, 23.064], [1.516, 9.822, 20.901], [1.119, 0.679, 18.673], [5.489, 2.692, 24.541], [5.443, 4.442, 22.582], [1.609, 6.199, 23.05], [2.725, 7.949, 22.766], [9.494, 9.588, 20.612], [7.973, 7.944, 22.777], [9.449, 7.945, 24.16], [4.151, 4.547, 20.495], [6.676, 6.111, 20.901], [5.445, 7.938, 22.581], [8.304, 2.692, 24.593], [9.451, 0.946, 24.159], [5.49, 6.191, 24.541], [7.935, 1.422, 17.346], [0.193, 4.448, 22.568], [5.616, 0.995, 20.485], [9.462, 1.982, 16.296], [8.242, 9.825, 17.192], [0.246, 2.698, 24.526], [2.827, 10.041, 18.928], [4.351, 2.431, 19.886], [4.192, 4.446, 24.162], [5.488, 9.695, 24.531], [0.569, 4.492, 20.343], [1.155, 6.309, 20.976], [2.727, 0.946, 22.764], [6.441, 0.486, 18.781], [4.192, 7.945, 24.162], [3.978, 6.564, 20.29], [6.516, 8.103, 18.801], [0.042, 0.872, 20.367], [2.723, 4.451, 22.766], [0.245, 6.196, 24.526], [5.475, 7.863, 20.453], [0.198, 0.952, 22.568], [4.193, 0.945, 24.161], [3.595, 1.203, 17.725], [1.105, 2.604, 20.914], [7.976, 0.945, 22.773], [4.969, 2.797, 17.828], [3.046, 2.698, 24.577], [3.046, 6.199, 24.581], [7.024, 3.067, 18.164], [7.335, 9.315, 12.161], [6.978, 7.627, 16.168], [3.883, 9.285, 13.314], [9.211, 3.985, 20.098], [0.262, 9.327, 16.411], [8.242, 4.411, 13.272], [1.22, 4.438, 10.221], [1.574, 8.388, 18.737], [1.206, 2.763, 17.187], [3.732, 4.147, 14.259], [2.898, 6.407, 17.744], [3.911, 6.465, 14.196], [5.7, 3.694, 12.87], [9.581, 7.039, 16.507], [5.954, 1.589, 16.358], [6.865, 1.432, 12.508]]}, "structure_after_r2SCAN": {"cell_angstrom": [10.5, 10.5, 30.0], "elements": "O Si Si O O Si Si O O Si O O O O O O Si Si O O O O O Si O O O O O Si O O Si Si Si O O O O O Si O Si O O Si O Si O O O O O O Si Si Si O Si O Si O O O O O Si Si Si O O O O O O O Hf O O Hf Hf O Hf O Hf O O Hf O O O Hf O O Hf O Hf O O Hf O O O O Hf O O O Hf Hf O O O Hf O Hf O Hf O O O Hf O Hf O Hf O O O Hf O O Hf O O Hf O Hf O O O Hf O O O O Ba La O Ba Ba Ba O Ba La Ba O O O O O", "tags": "01110110100100100000110011110000010110001101001101000110001101001101100012212112121121211212222111121122221221122221211121122112121112212211212211111111111111111", "positions_angstrom": [[3.617, 1.126, 7.54], [0.174, 0.378, 11.66], [7.822, 0.397, 11.908], [9.33, 0.726, 12.533], [2.63, 7.328, 5.714], [7.102, 7.749, 12.004], [2.76, 1.974, 11.68], [6.095, 4.151, 5.951], [3.912, 9.142, 10.604], [1.507, 3.139, 6.336], [9.418, 0.23, 6.167], [1.559, 8.185, 9.89], [2.141, 4.634, 6.097], [0.182, 6.115, 6.159], [6.017, 2.824, 10.312], [10.441, 2.784, 6.004], [6.279, 2.517, 6.141], [1.749, 6.162, 6.49], [7.219, 9.412, 7.019], [8.988, 1.961, 8.09], [1.532, 5.74, 14.387], [7.897, 0.733, 10.31], [2.459, 2.173, 5.44], [8.832, 9.543, 7.12], [7.425, 6.977, 13.338], [1.995, 7.495, 12.368], [-0.068, 6.635, 11.141], [9.307, 8.678, 18.534], [9.32, 8.074, 6.724], [2.61, 7.685, 8.809], [4.846, 8.746, 6.48], [6.202, 2.205, 7.74], [6.778, 5.261, 6.941], [0.897, 7.914, 11.299], [9.443, 6.507, 7.095], [-0.057, 1.167, 10.229], [8.912, 4.702, 10.761], [1.699, 2.822, 7.931], [9.465, 6.393, 8.727], [7.808, 2.2, 5.689], [9.43, 7.389, 17.46], [5.592, 7.398, 11.455], [3.26, 8.761, 6.257], [0.21, 6.448, 17.861], [5.09, 1.649, 5.424], [9.194, 1.832, 6.466], [2.634, 1.845, 10.037], [2.154, 7.169, 14.015], [9.324, 9.931, 8.619], [8.002, 7.349, 10.698], [3.969, 6.852, 9.123], [2.619, 8.9, 7.735], [6.53, 4.688, 8.441], [1.642, 0.847, 12.171], [5.698, 2.506, 11.88], [3.077, 2.262, 8.567], [6.088, 8.315, 7.386], [6.265, 6.781, 6.896], [9.053, 6.221, 10.317], [2.371, 3.448, 12.12], [3.602, 1.123, 5.909], [4.317, 1.588, 11.952], [8.343, 5.433, 6.596], [1.749, 6.509, 8.097], [0.107, 9.275, 11.653], [1.838, 8.587, 14.683], [5.746, 3.326, 8.818], [9.13, 0.87, 9.298], [4.852, 7.976, 10.123], [5.972, 8.356, 9.019], [3.092, 10.142, 5.407], [4.138, 3.494, 8.667], [3.186, 1.069, 14.433], [0.095, 9.037, 22.014], [0.143, 10.788, 23.969], [8.89, 2.165, 18.505], [1.509, 10.786, 22.494], [8.007, 6.625, 17.605], [3.729, 10.008, 17.018], [6.758, 3.78, 22.513], [7.871, 10.576, 18.648], [5.347, 2.035, 22.024], [4.544, 0.902, 15.796], [4.211, 10.798, 19.762], [9.35, 5.531, 23.605], [6.623, 3.784, 20.379], [8.202, 10.784, 24.034], [7.295, 5.454, 19.142], [5.19, 5.607, 18.399], [7.869, 5.53, 22.226], [3.743, 4.683, 16.147], [6.758, 7.281, 22.512], [2.945, 10.785, 24.029], [8.204, 7.284, 24.034], [1.509, 3.786, 22.492], [6.698, 10.726, 20.418], [0.309, 9.205, 19.834], [2.395, 5.423, 18.994], [5.375, 9.974, 14.59], [6.761, 10.782, 22.508], [1.428, 10.911, 20.331], [1.047, 1.761, 18.104], [5.388, 3.78, 23.985], [5.342, 5.529, 22.026], [1.508, 7.287, 22.494], [2.624, 9.037, 22.21], [9.409, 10.692, 20.013], [7.872, 9.032, 22.221], [9.348, 9.033, 23.604], [4.072, 5.558, 19.996], [6.63, 7.181, 20.339], [5.344, 9.026, 22.026], [8.203, 3.78, 24.038], [9.35, 2.033, 23.603], [5.389, 7.278, 23.985], [7.834, 2.452, 16.759], [0.092, 5.535, 22.013], [5.498, 1.999, 19.969], [9.186, 3.189, 15.525], [8.166, 10.875, 16.627], [0.145, 3.786, 23.97], [2.726, 11.068, 18.44], [4.212, 3.423, 19.385], [4.091, 5.534, 23.607], [5.387, 10.782, 23.975], [0.486, 5.561, 19.831], [1.064, 7.398, 20.418], [2.626, 2.034, 22.208], [6.322, 1.607, 18.204], [4.091, 9.033, 23.607], [3.941, 7.582, 19.749], [6.453, 9.169, 18.267], [-0.039, 1.972, 19.782], [2.622, 5.538, 22.21], [0.144, 7.284, 23.971], [5.401, 8.906, 19.912], [0.097, 2.04, 22.012], [4.093, 2.033, 23.605], [3.584, 2.092, 17.23], [1.029, 3.67, 20.364], [7.875, 2.032, 22.218], [4.938, 3.706, 17.396], [2.946, 3.785, 24.021], [2.946, 7.287, 24.026], [6.98, 4.138, 17.532], [7.292, 9.401, 12.161], [6.952, 8.345, 15.773], [3.767, 9.586, 13.184], [9.153, 4.962, 19.519], [0.212, 10.287, 15.912], [8.219, 4.51, 13.55], [0.897, 4.265, 10.189], [1.445, 9.447, 18.185], [1.055, 3.986, 16.687], [3.781, 4.647, 13.958], [2.872, 7.444, 17.272], [3.794, 7.003, 14.081], [5.664, 3.843, 12.725], [9.544, 8.044, 16.0], [5.863, 2.556, 15.762], [6.849, 1.532, 12.498]]}, "run_times": ["melt and quench of 2 cells with the learned potential PET-MAD, 64 runs (161 atoms): 2,527 to 5,559 s each on 4 vCPUs (AMD EPYC, Intel Xeon).", "r²SCAN relaxation, 128 runs (161 atoms): 138 to 1,475 s each on 16 vCPUs (AMD EPYC, Intel Xeon).", "HSE06 single point, 4 runs (161 atoms): 414 to 770 s each on 16 vCPUs (AMD EPYC, Intel Xeon)."]}